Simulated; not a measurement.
{"formula": "Ba12V4O19", "space_group": "C2/m", "property": "surface energy and work function", "of": {"face": "(1 1 1)", "terminations": ["O, with 2 O at 0.11 Å beneath it as cut", "2 O, with Ba at 0.95 Å and BaO2 at 1.11 Å beneath it as cut"]}, "method": {"name": "r²SCAN on a slab", "program": "dft", "known_error": "In our r²SCAN tests on four faces of Fe and Ni, work functions were 0.25 to 1.0 eV too low, and Fe's mean surface energy matched measurement; other magnets' are untested."}, "notes": ["The slab was started in the crystal's magnetic order, and no other was tried at the face.", "The surface stress is rough: in our test on one face of a metal, it went from 0.8 to 1.9 N/m with the mesh and the thickness.", "The moments are sizes, for each element's outermost atoms, however deep those lie. Each is within a sphere whose radius is about 0.4 of its atom's shortest bond, so a change in that bond at the face changes the value by that alone.", "The cut parts a slightly buckled plane of atoms, and a face that ends in the whole plane can have very different values.", "The cut breaks 22.8 Ba–O (2.63 to 3.03 Å) bonds per nm², for the two new faces together.", "The slab's two sides differ, so its energy and stress are their means, and any pair of numbers is in the order of the terminations.", "The slab's atoms weren't shaken in DFT, so any distortion that orders the orbitals at the face may have been missed. In our tests with a U on six faces whose ions have a choice of orbitals, shaking lowered two surface energies, by 12 and 23%.", "The slab is bare and stoichiometric. A learned potential (PET-OMat) chose its cut and starting positions, from which r²SCAN relaxed it, with its middle held. A reconstruction may have been missed, and no other thickness was tried.", "The remaining notes are on the crystal's structure and ground state.", "Without a U, r²SCAN can turn an insulating oxide or halide with moments into a metal.", "r²SCAN can give a metal moments that are too large, or that the real one lacks, and can choose the wrong order."], "caution": "Some of these results are doubtful; see the notes after them.", "structure": {"cell": {"a": 10.249, "b": 11.905, "c": 10.278, "beta": 89.77}, "sites": [["Ba", "4g", 0, 0.245, 0], ["Ba", "4h", 0, 0.2385, 0.5], ["Ba", "4i", 0.0743, 0, 0.7535], ["Ba", "4i", 0.2427, 0, 0.427], ["Ba", "4i", 0.2485, 0, 0.0727], ["Ba", "4i", 0.4284, 0, 0.7604], ["V", "8j", 0.2492, 0.2499, 0.2529], ["O", "2a", 0, 0, 0], ["O", "2b", 0, 0.5, 0], ["O", "2c", 0, 0, 0.5], ["O", "8j", 0.1128, 0.1535, 0.2477], ["O", "8j", 0.1137, 0.3454, 0.7349], ["O", "8j", 0.2459, 0.3479, 0.3874], ["O", "8j", 0.2476, 0.3434, 0.114]], "relaxed_in": "r²SCAN", "starting_structure": "a calculated one from the Materials Project", "slab": {"atoms": 70, "thickness_A": 12.4, "surface_cell": {"a": 7.85, "b": 12.92, "gamma": 84.7}}}, "values": {"mean_surface_energy_J_per_m2": 0.57, "work_function_eV": [1.71, 2.41], "mean_tensile_surface_stress_averaged_over_directions_N_per_m": 0.2, "outer_atoms_move_out_from_slab_middle_A": [{"O": -0.49}, {"O": -0.55}], "moment_within_spheres_of_topmost_atoms_μB": [{"V": 0.65}, {"V": 0.68}], "their_moment_within_spheres_in_the_crystal_μB": [{"V": 0.85}, {"V": 0.85}]}, "ground_state": {"method": "r²SCAN", "program": "dft", "energy_above_hull_meV_per_atom": 16, "magnetic_order": "ferromagnetic", "kind_of_order_is_decided_in_this_method": false}, "notes_on_the_results": {"notes": ["Those differ slightly, which adds to the error of any difference between the runs, and can by itself fail a check.", "Relaxed in a learned potential, the crystal itself gains a little by distorting, which may have lowered this surface energy by up to 0.04 J/m².", "In r²SCAN+U (U = 1 eV on V) the crystal is a metal. Here it's relaxed and cut without the U, which our slabs keep only for closed shells, or for magnets with a clear gap. The slab's d or f electrons may still have settled in other orbitals than the crystal's, which isn't checked directly.", "The remaining notes are on the crystal's structure and ground state.", "The magnetic order is undecided, since the lowest states are too close to rank with confidence."]}, "run_times": {"this_property": ["The learned potential PET-OMat, first guess at the structure, which DFT may not use (35 atoms): 10 s on 4 vCPUs (AMD EPYC).", "The learned potential PET-OMat, screening and relaxations of candidate slabs, 4 runs: from 1.8 min (at most 96 atoms, 1 face) to 5.8 min (at most 96 atoms, 7 faces) on 16 vCPUs, summing to 16 min.", "r²SCAN relaxation in a fixed cell (70 atoms, 15 k-points, spin-polarised, cell with vacuum, 9 steps): 21 s on one H100 GPU.", "r²SCAN relaxation in a fixed cell, 3 runs (spin-polarised, cell with vacuum): from 3.5 min (70 atoms, 16 k-points, 11 steps) to 27 min (70 atoms, 20 k-points, 11 steps) on 16 vCPUs, summing to 37 min.", "r²SCAN single point, 6 runs (spin-polarised): from 75 s (35 atoms, 49 k-points, cell with vacuum) to 7.4 min (70 atoms, 42 k-points, cell with vacuum) on 16 vCPUs, summing to 27 min.", "r²SCAN single point, 2 runs (35 atoms, spin-polarised): 14 s (378 k-points) and 15 s (385 k-points) on one H100 GPU.", "r²SCAN single point with band energies (70 atoms, 30 k-points, bands at 12 k-points, spin-polarised, cell with vacuum): 5.7 min on 16 vCPUs (AMD EPYC).", "r²SCAN relaxation in a fixed cell (70 atoms, 20 k-points, spin-polarised, cell with vacuum, 8 steps): 4.4 min on one H100 GPU.", "r²SCAN single point (70 atoms, 42 k-points, spin-polarised, cell with vacuum): 37 min on 32 vCPUs (Intel Xeon).", "Together these used 43 vCPU-hours and 5.2 min of an H100.", "These runs were for 5 cuts of its faces together."]}}